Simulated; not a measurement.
{"formula": "Ag2Cu2F5", "space_group": "Imma", "property": "Bader charges", "method": {"name": "r²SCAN+U (U = 3 eV on Cu), with Bader's analysis of the density", "program": "our DFT code", "known_error": "In our tests on over 100 crystals, our DFT code's and VASP's mean charges of an element differed by 0.01 e in the median, and by about 0.3 e at most, in perchlorates, where our DFT code's match a calculation with all the electrons."}, "notes": ["Sites are numbered by element in the order of the structure's list, and are given only where an element's atoms differ by 0.05 e or more.", "A Bader charge is not an oxidation state: in a salt it's usually smaller, and in an alloy it also counts how the atoms share the space.", "Our own script averages the atoms' charges, and gives any maximum of the density on a bond between two like atoms of a non-metal or metalloid to those atoms.", "The remaining notes are on the crystal's structure and ground state.", "In our tests on five chlorides and bromides, the gap in r²SCAN with a U was up to 1.5 eV too narrow. We have tested no fluoride, whose gap may be several eV too narrow.", "r²SCAN+U can choose the wrong magnetic order, or give one to a crystal that really has none.", "Where Cu is beyond divalent, the gap and the moments can be false: r²SCAN with a U gave both to LaCuO₃, whose films are paramagnetic metals (Wang et al., arXiv:2504.07369, 2025)."], "values": {"mean_charges_e": {"Ag": 0.75, "Cu": 1.11, "F": -0.74}, "charges_of_unlike_sites_e": {"Cu1": 1.47, "Cu2": 0.74}, "mean_basin_volumes_Å3": {"Ag": 17.6, "Cu": 10.4, "F": 11.7}}, "structure": {"cell": {"a": 5.339, "b": 16.091, "c": 5.344}, "sites": [["Ag", "8h", 0, 0.1493, 0.4664], ["Cu", "4a", 0, 0, 0], ["Cu", "4e", 0, 0.25, 0.899], ["F", "4c", 0.25, 0.25, 0.25], ["F", "8g", 0.25, 0.0282, 0.25], ["F", "8h", 0, 0.1311, 0.9046]], "relaxed_in": "r²SCAN+U (U = 3 eV on Cu)", "starting_structure": "a calculated one from the Alexandria database"}, "ground_state": {"method": "r²SCAN+U", "program": "our DFT code", "energy_above_hull_meV_per_atom": 122, "magnetic_order": "antiferromagnetic"}, "notes_on_the_results": {"notes": ["The remaining notes are on the crystal's structure and ground state.", "The crystal's relaxation began in space group Cm with 18 atoms in the primitive cell, and ended within 0.03 Å of the higher symmetry of space group Imma."]}, "run_times": {"this_property": ["Our DFT code, r²SCAN+U single point with Bader charges (18 atoms, 189 k-points, spin-polarised): 3.6 min on 16 vCPUs (Intel Xeon)."]}}